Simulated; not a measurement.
{"formula": "C10H17N3O4", "space_group": "P2_1", "property": "relaxed structure and formation energy", "method": {"name": "r²SCAN+rVV10", "program": "dft", "known_error": "On molecular and organic crystals with hydrogen in our tests, none with a Hubbard U, it put 14 formation energies 0.1 eV per atom below their measured enthalpies, and made volumes 5% too small, on average. Its competing phases and elements may have used any of our builds. Put on one zero, their energies agreed within 0.13 meV per atom in nine of ten, but about one magnetic run in fifty ended in another state."}, "notes": ["The hull is built from a list of measured and predicted phases of these elements, in the same method. Most of those were relaxed by a learned potential and then loosely by DFT, which in a few left the potential's cell as it was.", "The formation energy leaves out zero-point energy, which matters with so much hydrogen, and in our tests those of compounds rich in N–H bonds lay 0.06 to 0.19 eV per atom below their measured enthalpies.", "The cohesive energy is relative to free atoms, and not to free molecules.", "An organic compound can lie far above the hull and still keep, since its bonds change only over high barriers.", "The groups are judged by their atoms' distances, and leave out bonds to metals.", "A label such as C1 counts that element's sites, in the structure's order.", "The formation energy is relative to graphite, H₂ molecules, O₂ molecules and N₂ molecules.", "Our list of phases has no other structure of this formula, so none was compared.", "In a crystal of molecules, the gap in r²SCAN+rVV10 was typically 35 to 45% narrower than by G₀W₀ in our tests."], "values": {"formation_energy_eV_per_atom": -0.394, "energy_above_hull_meV_per_atom": 117, "cohesive_energy_eV_per_atom": 4.59, "band_gap_eV": 5.02, "gap_is_direct": true, "least_direct_gap_eV": 5.02, "density_g_per_cm3": 1.48, "volume_Å3_per_atom": 8.04, "magnetic_order": "none", "covalent_groups_of_non_metals_per_formula_unit": {"C10H15N3O3": 1, "H2O": 1}, "dimensions_of_bonding": 0, "is_polar": true, "nearest_neighbours_Å": {"H–O": 0.98, "H–N": 1.02, "C–H": 1.08, "C–O": 1.24, "C–N": 1.33}, "neighbours": {"C1 and C3": "1 H at 1.09 to 1.10 Å, 1 N at 1.45 to 1.46 Å and 2 C at 1.52 to 1.55 Å", "C2, C4, C8 and C9": "2 H at 1.08 to 1.10 Å (108 to 109° apart) and 2 C at 1.51 to 1.55 Å (C–C–C 103 to 105°)", "C5, C7 and C10": "1 O at 1.24 Å, 1 N at 1.33 to 1.34 Å (O–C–N 121 to 125°) and 1 C at 1.51 to 1.53 Å", "C6": "2 H at 1.09 Å (109° apart), 1 N at 1.47 Å and 1 C at 1.52 Å (N–C–C 103°)", "H1, H2, H3, H4, H5, H6, H7, H8, H9, H10, H12 and H15": "1 C at 1.08 to 1.10 Å", "H11 and H17": "1 N at 1.02 Å, facing 1 O at 1.83 to 2.00 Å (N–H···O 166 to 167°)", "H13 and H16": "1 O at 0.98 Å, facing 1 O at 1.77 to 1.84 Å (O–H···O 170 to 175°)", "H14": "1 N at 1.02 Å, facing 1 O at 2.01 Å (N–H···O 149°)", "O1, O2 and O4": "1 C at 1.24 Å", "O3": "2 H at 0.98 Å (104° apart)", "N1": "3 C (1 at 1.34, 1 at 1.46 and 1 at 1.47 Å)", "N2": "1 H at 1.02 Å and 2 C at 1.34 and 1.45 Å (C–N–C 115°)", "N3": "2 H at 1.02 Å (116° apart) and 1 C at 1.33 Å"}, "lowest_mixture_of_other_formulas": [{"formula": "NH3·H2O", "space_group": "Pbca", "share_of_atoms": 0.618, "formation_energy_eV_per_atom": -0.675}, {"formula": "C", "share_of_atoms": 0.294}, {"formula": "H2O", "space_group": "R-3", "share_of_atoms": 0.088, "formation_energy_eV_per_atom": -1.067, "structure_is_from": "the Materials Project"}], "energy_above_that_mixture_meV_per_atom": 117}, "structure": {"cell": {"a": 6.429, "b": 8.681, "c": 10.091, "beta": 104.01}, "sites": [["C", "2a", 0.0311, 0, 0.4547], ["C", "2a", 0.0803, 0.0381, 0.0288], ["C", "2a", 0.0953, 0.1802, 0.1245], ["C", "2a", 0.187, 0.4408, 0.5306], ["C", "2a", 0.1409, 0.1292, 0.273], ["C", "2a", 0.2403, 0.535, 0.7588], ["C", "2a", 0.1911, 0.8687, 0.4599], ["C", "2a", 0.2167, 0.0799, 0.9296], ["C", "2a", 0.3079, 0.4047, 0.677], ["C", "2a", 0.3578, 0.21, -0.001], ["H", "2a", 0.0526, 0.7485, 0.9018], ["H", "2a", 0.0851, 0.5148, 0.0233], ["H", "2a", 0.1465, 0.9369, 0.0891], ["H", "2a", 0.0989, 0.0864, 0.5318], ["H", "2a", 0.1716, 0.3417, 0.4628], ["H", "2a", 0.1189, 0.1244, 0.8327], ["H", "2a", 0.2669, 0.5329, 0.4884], ["H", "2a", 0.2448, 0.5024, 0.8636], ["H", "2a", 0.2552, 0.2945, 0.709], ["H", "2a", 0.3411, 0.6365, 0.7599], ["H", "2a", 0.3341, 0.3615, 0.1546], ["H", "2a", 0.3129, 0.9839, 0.9084], ["H", "2a", 0.3198, 0.637, 0.2876], ["H", "2a", 0.384, 0.951, 0.6381], ["H", "2a", 0.4808, 0.4014, 0.6898], ["H", "2a", 0.4213, 0.6457, 0.1632], ["H", "2a", 0.458, 0.7742, 0.5865], ["O", "2a", 0.166, 0.7748, 0.3647], ["O", "2a", 0.3239, 0.1375, 0.3483], ["O", "2a", 0.3911, 0.5738, 0.2316], ["O", "2a", 0.4809, 0.7604, 0.0325], ["N", "2a", -0.0199, 0.0688, 0.3184], ["N", "2a", 0.2761, 0.2652, 0.1001], ["N", "2a", 0.3456, 0.8591, 0.5745]], "relaxed_in": "r²SCAN+rVV10", "before_relaxation": {"source": "a measured one from the Crystallography Open Database", "space_group": "P2_1", "cell": {"a": 6.749, "b": 8.968, "c": 10.154, "beta": 104}, "sites": [["C", "2a", 0.062, 0, 0.4555], ["C", "2a", 0.0768, 0.0515, 0.0258], ["C", "2a", 0.099, 0.1849, 0.1259], ["C", "2a", 0.1451, 0.4456, 0.5237], ["C", "2a", 0.1534, 0.1306, 0.272], ["C", "2a", 0.2086, 0.5412, 0.7503], ["C", "2a", 0.2094, 0.8711, 0.4572], ["C", "2a", 0.2265, 0.0772, 0.9428], ["C", "2a", 0.2712, 0.4164, 0.6671], ["C", "2a", 0.3509, 0.2114, 0.0034], ["H", "2a", 0.0268, 0.744, 0.8923], ["H", "2a", 0.0608, 0.5474, 0.0316], ["H", "2a", 0.1055, 0.9583, 0.0752], ["H", "2a", 0.1222, 0.0743, 0.5243], ["H", "2a", 0.1286, 0.3551, 0.4697], ["H", "2a", 0.1567, 0.0963, 0.849], ["H", "2a", 0.2084, 0.5213, 0.4793], ["H", "2a", 0.2206, 0.5103, 0.8434], ["H", "2a", 0.2394, 0.3196, 0.6993], ["H", "2a", 0.2911, 0.6297, 0.7497], ["H", "2a", 0.3025, 0.3434, 0.1334], ["H", "2a", 0.3139, 0.9908, 0.9459], ["H", "2a", 0.3314, 0.6436, 0.2716], ["H", "2a", 0.4031, 0.9442, 0.6249], ["H", "2a", 0.4161, 0.4209, 0.6712], ["H", "2a", 0.4224, 0.6438, 0.168], ["H", "2a", 0.4523, 0.8043, 0.5768], ["O", "2a", 0.1802, 0.7811, 0.3633], ["O", "2a", 0.3294, 0.1403, 0.3424], ["O", "2a", 0.3998, 0.5786, 0.2336], ["O", "2a", 0.4984, 0.7604, 0.0294], ["N", "2a", 0.0066, 0.0683, 0.3204], ["N", "2a", 0.2647, 0.2708, 0.0965], ["N", "2a", 0.3594, 0.8607, 0.5687]]}}, "measured": ["The calculation began from the structure of COD 2006051 (Wouters et al., Acta Crystallographica C, 1997, doi:10.1107/S0108270196014655)."], "notes_on_the_results": {"notes": ["DFT reaches this structure both by itself and after a learned potential has taken the relaxation's first steps. No distortion of lower symmetry was looked for, except any that an order of spins or orbitals brings, so the crystal may be unstable against one.", "Its volume ends 8% smaller than in the measured structure from which it began. The calculation leaves out thermal and zero-point expansion.", "The strongest bonds, judged by their lengths, form separate C₁₀H₁₅O₃N₃ and H₂O groups, and the shortest contact between those is H–O at 1.77 Å. Between atoms other than H it is O–O at 2.75 Å.", "No moments survive from a start with parallel spins.", "The band gap is direct, at Γ. The valence bands are as high at a point near k = (0.09, 0, −0.37), to within 0.01 eV. Here k is in the reciprocal axes of the conventional cell."]}, "run_times": {"relaxation_and_ground_state": ["The learned potential PET-MAD, first guess at the structure, which DFT may not use (68 atoms): 59 s on 4 vCPUs (AMD EPYC).", "r²SCAN+rVV10 single point, 2 runs (68 atoms, 20 k-points, spin-polarised): 13 to 17 s each on 16 vCPUs (AMD EPYC).", "r²SCAN+rVV10 relaxation, 3 runs (68 atoms): from 22 s (12 k-points, 12 steps) to 39 s (20 k-points, 14 steps) on 16 vCPUs (AMD EPYC), summing to 85 s.", "r²SCAN+rVV10 single point with band energies, 2 runs (68 atoms, 24 k-points): 30 s (bands at 57 k-points) and 32 s (bands at 16 k-points) on 16 vCPUs.", "Together these used 51 vCPU-minutes."]}}